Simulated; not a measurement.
{"formula": "K3YSi2O7", "space_group": "P6_3/mmc", "property": "electronic permittivity and Born charges", "method": {"name": "HSE06 perturbation theory, with the ions held, on the structure from r²SCAN", "program": "dft", "known_error": "In our tests of HSE06 on 19 crystals without moments, the electronic permittivity was typically 2% from the measured one, and at worst 35% too low."}, "notes": ["The indices and the reflectance, at normal incidence, hold well below the gap and above the vibrations, and the polarisability is by Clausius and Mossotti's relation. A single permittivity is a mean over directions, and the single index and the reflectance follow from the mean electronic permittivity. The principal indices are listed lowest first, and the birefringence is their spread.", "Tensors have x along a and y in the plane of a and b, and a Born tensor is that of the atom at its site's listed position, with a row for each direction of the field. An element's sites are numbered in the structure's order.", "The remaining notes are on the crystal's structure and ground state.", "The gap in r²SCAN is typically 20 to 30% too narrow, by our tests."], "caution": "Some of these results are doubtful; see the notes after them.", "structure": {"cell": {"a": 5.775, "c": 14.102}, "sites": [["K", "2b", 0, 0, 0.25], ["K", "4f", "1/3", "2/3", 0.5882], ["Y", "2a", 0, 0, 0], ["Si", "4f", "1/3", "2/3", 0.133], ["O", "2c", "1/3", "2/3", 0.25], ["O", "12k", 0.1795, 0.359, 0.0965]], "relaxed_in": "r²SCAN", "starting_structure": "a calculated one from the Materials Cloud three-dimensional crystals database, as copied in the data set Massive Atomic Diversity"}, "values": {"electronic_permittivity": 2.54, "refractive_index": 1.59, "principal_refractive_indices": [1.586, 1.597, 1.597], "birefringence": 0.011, "reflectance_below_the_gap": 0.052, "electronic_polarisability_Å3_per_formula_unit": 16.5, "electronic_permittivity_tensor": [[2.55, 0, 0], [0, 2.55, 0], [0, 0, 2.51]], "born_charges_e": [{"site": "K1", "mean": 1.17, "tensor": [[1.04, 0, 0], [0, 1.04, 0], [0, 0, 1.43]]}, {"site": "K2", "mean": 1.14, "tensor": [[1.24, 0, 0], [0, 1.24, 0], [0, 0, 0.94]]}, {"site": "Y", "mean": 3.84, "tensor": [[3.97, 0, 0], [0, 3.97, 0], [0, 0, 3.58]]}, {"site": "Si", "mean": 3.24, "tensor": [[3.11, 0, 0], [0, 3.11, 0], [0, 0, 3.52]]}, {"site": "O1", "mean": -2.01, "tensor": [[-1.16, 0, 0], [0, -1.16, 0], [0, 0, -3.72]]}, {"site": "O2", "mean": -1.96, "tensor": [[-1.43, 0, 0], [0, -2.75, -0.64], [0, -0.57, -1.7]]}]}, "ground_state": {"method": "r²SCAN", "program": "dft", "energy_above_hull_meV_per_atom": 0, "magnetic_order": "none"}, "notes_on_the_results": {"notes": ["The structure's stability wasn't tested in HSE06. In r²SCAN a vibration at Γ is imaginary, at 45i cm⁻¹."]}, "run_times": {"this_property": ["HSE06 single point (26 atoms, 9 k-points): 12 s on 16 vCPUs (AMD EPYC).", "HSE06 DFPT permittivity and Born charges with their ground state (26 atoms, 9 k-points, further k-points of its own for the field's response): 53 s on 16 vCPUs (AMD EPYC).", "Together these used 17 vCPU-minutes."]}}